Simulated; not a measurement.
{"what": "The passage of one Re atom through graphene with a divacancy whose 4 rim atoms are replaced by N.", "series": ["Metals through graphene with a divacancy whose 4 rim atoms are replaced by N (the metal changes)", "Re through openings in graphene (the opening changes)"], "method": "Plane-wave PAW DFT in our DFT code, with a smooth cutoff about 510 eV, Gaussian smearing of 0.05 eV, a dipole correction and a search for lower electronic states at each minimum and top. Structures, and every value that names no other method, are from r²SCAN+rVV10 on a shifted 2×2 k-mesh, at its own lattice constant. The values of HSE06+rVV10, rev-vdW-DF2, RPBE are single points at those structures, and not their own minima or saddles. HSE06's rVV10 has our DFT code's own fitted damping. RPBE has no dispersion. Each value under energies includes the change that r²SCAN+rVV10 gave on a shifted 4×4 k-mesh. The periodic cell is neutral, with one guest, and the sheet free-standing, with no substrate, metal film or field. Energies are static, with no zero-point or thermal terms, and with collinear spin and no spin–orbit coupling.", "search": "The learned potential PET-MAD-S 1.6 proposed the structures: it dropped the atom on up to ten spots of each face (or of one, where they're alike) and put it at 16 random places in the sheet, all within 2.5 Å of the defect's middle, and relaxed 1 way through, of which 1 had its minima relaxed in DFT. The minima and tops given here were then relaxed in r²SCAN+rVV10, with every atom free and the cell fixed, the tops by a climbing elastic band. The atom was also dropped into the widest channel in r²SCAN+rVV10 itself. The path is the lowest over all those hops, which may be joined through copies by symmetry. Hops that looked far lower than the highest weren't climbed. No path was tried on which the atom stays behind in place of one of the sheet's, so a lower route may exist.", "lab_check": "The barriers are unchecked, as we found no measured one for a metal's passage through a known opening. Against related measurements, mostly on supported sheets or bulk crystals, r²SCAN+rVV10 missed two of our marks. Taking a top under the free atom's energy plus 0.3 eV as passable, it gave 4 of 5 reported outcomes (3 of them inferred with DFT's help), but not the only one that was blocked, Au at bilayer silica. For K on graphene it gave a binding 46% (0.46 eV) stronger, and a height just over 7% lower, than those on graphite, against marks of 25% and 7%. It met our marks on 6 bond lengths in graphene's holes (1.2% off on average; 4 are EXAFS fits of N-doped carbon powders) and on adatoms' sites and magnetism (5 of 6 right, but not Co's site).", "known_errors": "The search can miss a lower path or minimum. A second one, with other random starts and twice the effort, moved 5 of 58 random cases' barriers by over 0.1 eV: one down by 0.4 eV (53%), and four up by 8 to 14%. Another learned potential led DFT to a barrier over 0.1 eV lower in 2 of 27 (by 4 to 5%), and to such a deeper minimum in 1 of 28 (by 7% of its binding). Cells about twice as large moved 10 barriers by 0.05 eV on average (1.5% of their mean, but 45% of the smallest), and their binding energies by up to 7%, though the cases that depend most on the k-mesh weren't among them. In 4 cases VASP, on the same structures, differed by up to 0.02 eV in the barrier (at most 8%) and up to 0.13 eV in the binding energy (29% of that one).", "definitions": "A minimum counts if the guest has pulled none of the sheet's atoms from its place and lies within 3.3 Å of the defect's axis, or else only where no other was found. A landing is the lowest such one that an atom dropped from that side relaxed into, which can lie within the sheet, or at which the proposed paths stopped at over 0.5 Å from the middle on that side, if the way from there has the same top. A barrier is the path's top over that landing, so it leaves out the energy to get away again afterwards. The binding energy is the free atom's and the empty sheet's, less that of the deepest minimum that counts, which needn't lie on the path. A height is over the sheet's middle plane, as that lies about the atom. The solid metal is hcp Re.", "empty_sheet": {"cell": "C66N4", "unstrained_lattice_constant_A": 2.455, "faces_are_alike": true, "widest_straight_channel_radius_to_the_nuclei_A": 1.92, "buckling_A": 0.3, "cell_moment_muB": {"r²SCAN+rVV10": 0.0, "HSE06+rVV10": 0.0, "rev-vdW-DF2": 0.0, "RPBE": 0.0}, "work_function_of_the_upper_face_eV": 4.51, "about": "This is the lowest form that was found from starts near the plain cut. One whose atoms have hopped to other sites could be lower.", "largest_move_as_the_opening_relaxed_A": 0.17}, "free_atom_moment_muB": {"r²SCAN+rVV10": 5.0, "HSE06+rVV10": 5.0, "rev-vdW-DF2": 5.0, "RPBE": 5.0}, "outcome": "A negative barrier means that those single points put the top's structure under the landing's, so that they show no barrier at that structure. In r²SCAN+rVV10 the opening holds the atom 7.0 eV more tightly than the perfect sheet does, so getting away costs more than passing.", "energies": {"barrier_from_above_eV": {"r²SCAN+rVV10": 0.05, "HSE06+rVV10": -0.01, "rev-vdW-DF2": 0.09, "RPBE": 0.2}, "binding_energy_eV": {"r²SCAN+rVV10": 7.16, "HSE06+rVV10": 6.98, "rev-vdW-DF2": 6.92, "RPBE": 5.7}, "top_over_the_free_atom_eV": {"r²SCAN+rVV10": -7.11, "HSE06+rVV10": -6.99, "rev-vdW-DF2": -6.83, "RPBE": -5.49}, "deepest_minimum_over_the_solid_metal_eV": {"r²SCAN+rVV10": 0.8}, "top_over_the_solid_metal_eV": {"r²SCAN+rVV10": 0.85}, "deepest_minimum_over_an_adatom_on_the_perfect_sheet_eV": {"r²SCAN+rVV10": -7.0, "HSE06+rVV10": -6.97, "rev-vdW-DF2": -6.87, "RPBE": -6.25}, "top_over_an_adatom_on_the_perfect_sheet_eV": {"r²SCAN+rVV10": -6.95, "HSE06+rVV10": -6.98, "rev-vdW-DF2": -6.78, "RPBE": -6.04}}, "agreement": {"barrier_from_above": "The 4 functionals span 0.21 eV, and differ in sign.", "binding_energy": "The 4 functionals span 1.46 eV (20% of r²SCAN+rVV10's value), and agree on the sign.", "top_over_the_free_atom": "The 4 functionals span 1.62 eV (23% of r²SCAN+rVV10's value), and agree on the sign."}, "landing_from_above": {"height_A": 0.38, "nearest_neighbours_A": {"N": [1.98, 1.98, 1.98, 1.98]}, "guest_hirshfeld_moment_muB": 2.64, "guest_bader_charge_e": 1.58, "largest_move_of_a_sheet_atom_A": 0.46, "cell_moment_muB": {"r²SCAN+rVV10": 3.0, "HSE06+rVV10": 3.0, "rev-vdW-DF2": 3.0, "RPBE": 3.0}, "work_function_of_the_upper_face_eV": 4.08}, "top_of_the_path": {"height_A": -0.0, "nearest_neighbours_A": {"N": [1.96, 1.96, 1.96, 1.97]}, "guest_hirshfeld_moment_muB": 2.62, "guest_bader_charge_e": 1.6, "largest_move_of_a_sheet_atom_A": 0.18, "cell_moment_muB": {"r²SCAN+rVV10": 3.0, "HSE06+rVV10": 3.0, "rev-vdW-DF2": 1.0, "RPBE": 3.0}, "work_function_of_the_upper_face_eV": 4.07, "energy_of_bending_the_sheet_alone_eV": 1.05}, "path": {"about": "From above to below, in r²SCAN+rVV10, without the finer mesh. Energies count from the landing from above, and the images' include the smearing's entropy.", "steps": [{"minimum_eV": 0.0, "height_A": 0.38, "nearest_neighbours_A": {"N": [1.98, 1.98, 1.98, 1.98]}}, {"hop": "climbed", "top_eV": 0.05, "images_height_A": [0.38, 0.26, -0.0, -0.26, -0.38], "images_eV": [0.0, 0.03, 0.05, 0.02, 0.0], "images_cell_moment_muB": [3.0, 3.0, 3.0, 3.0, 3.0]}, {"minimum_eV": 0.0, "height_A": -0.38, "nearest_neighbours_A": {"N": [1.98, 1.98, 1.98, 1.98]}}], "crosses_this_far_from_the_axis_A": 0.0}, "structures": {"about": "Cartesian positions in Å, from r²SCAN+rVV10, of the guest and of 24 of the sheet's atoms about its way.", "cell": [[14.728, 0.0, 0.0], [-7.364, 12.755, 0.0], [0.0, 0.0, 14.0]], "empty": ["C -1.75 2.47 -0.07", "N -0.57 1.83 -0.15", "C -1.82 3.90 -0.04", "C 1.82 -3.90 0.04", "N 0.57 -1.83 0.15", "C 1.75 -2.47 0.06", "N 1.87 0.43 -0.15", "C 3.02 -0.27 -0.07", "C 0.58 2.49 -0.12", "C 1.87 1.75 -0.12", "C -0.60 4.62 -0.04", "C 0.62 3.91 -0.06", "C 2.99 -1.72 0.00", "C 4.29 0.38 -0.04", "C 3.08 2.50 -0.06", "C -4.29 -0.38 0.04", "C -3.08 -2.50 0.06", "C -3.02 0.27 0.06", "N -1.87 -0.43 0.15", "C -2.99 1.72 0.00", "C -0.62 -3.91 0.06", "C 0.60 -4.62 0.04", "C -1.87 -1.75 0.12", "C -0.58 -2.49 0.12"], "landing_from_above": ["Re 0.00 0.00 0.56", "C -1.76 2.49 0.18", "N -0.52 1.89 0.31", "C -1.81 3.90 0.06", "C 1.81 -3.90 0.05", "N 0.52 -1.89 0.29", "C 1.76 -2.49 0.17", "N 1.90 0.49 0.31", "C 3.03 -0.28 0.18", "C 0.67 2.58 0.14", "C 1.90 1.87 0.13", "C -0.60 4.64 -0.01", "C 0.65 3.96 -0.01", "C 2.98 -1.72 0.17", "C 4.28 0.38 0.06", "C 3.11 2.54 -0.01", "C -4.28 -0.38 0.05", "C -3.11 -2.54 -0.03", "C -3.04 0.28 0.17", "N -1.90 -0.49 0.29", "C -2.98 1.72 0.17", "C -0.65 -3.96 -0.03", "C 0.60 -4.64 -0.02", "C -1.90 -1.87 0.12", "C -0.67 -2.58 0.12"], "top_of_the_path": ["Re 0.00 0.00 0.00", "C -1.76 2.49 0.00", "N -0.53 1.89 0.00", "C -1.81 3.91 0.00", "C 1.81 -3.91 0.00", "N 0.53 -1.89 0.00", "C 1.76 -2.49 0.00", "N 1.90 0.49 0.00", "C 3.04 -0.28 0.00", "C 0.67 2.58 0.00", "C 1.90 1.87 0.00", "C -0.60 4.65 0.00", "C 0.65 3.97 0.00", "C 2.98 -1.72 0.00", "C 4.29 0.38 0.00", "C 3.11 2.54 0.00", "C -4.29 -0.38 0.00", "C -3.11 -2.54 0.00", "C -3.04 0.28 0.00", "N -1.90 -0.49 0.00", "C -2.98 1.72 0.00", "C -0.65 -3.97 0.00", "C 0.60 -4.65 0.00", "C -1.90 -1.87 0.00", "C -0.67 -2.58 0.00"]}, "run_times": ["relaxation with r²SCAN+rVV10 in our DFT code (2 atoms): 4 s on 8 vCPUs (AMD EPYC).", "starting structures, relaxed by the learned potential PET-MAD-S 1.6 (70 atoms): 80 s on 4 vCPUs (AMD EPYC).", "r²SCAN+rVV10 relaxations in our DFT code, with searches for lower electronic states, 7 runs (70 to 71 atoms): 123 to 415 s each on 16 vCPUs (AMD EPYC).", "a search for resting places and paths, by the learned potential PET-MAD-S 1.6 (71 atoms): 165 s on 8 vCPUs (AMD EPYC).", "r²SCAN+rVV10 climbing elastic band in our DFT code, with a search for lower electronic states at its top (71 atoms): 440 s on 16 vCPUs (AMD EPYC).", "single points in our DFT code, with searches for lower electronic states, by r²SCAN+rVV10, rev-vdW-DF2, RPBE, 4 runs (1 to 71 atoms): 37 to 593 s each on 16 vCPUs (AMD EPYC).", "HSE06+rVV10 single point in our DFT code, started from r²SCAN+rVV10's, with searches for lower electronic states, 4 runs (1 to 71 atoms): 15 to 43 s each on one H200.", "single points in our DFT code, with searches for lower electronic states, by r²SCAN+rVV10 (70 atoms): 207 s on 16 vCPUs (AMD EPYC).", "r²SCAN+rVV10 relaxation of the solid metal in our DFT code (2 atoms): 11 s on 8 vCPUs (AMD EPYC)."]}